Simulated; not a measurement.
{"formula": "CeP2O7", "space_group": "P2_12_12_1", "property": "relaxed structure and formation energy", "method": {"name": "r²SCAN", "program": "dft", "known_error": "On oxides and halides in our tests, it missed measured formation enthalpies by 0.07 eV per atom and volumes by 1% on average. Its competing phases and elements may have used any of our builds. Put on one zero, their energies agreed within 0.13 meV per atom in nine of ten, but about one magnetic run in fifty ended in another state."}, "notes": ["The hull is built from a list of measured and predicted phases of these elements, in the same method. Most of those were relaxed by a learned potential and then loosely by DFT, which in a few left the potential's cell as it was.", "A label such as P1 counts that element's sites, in the structure's order.", "The formation energy is relative to fcc Ce, black P (measured enthalpies usually start from red P or else from white P, which lies higher) and O₂ molecules.", "The gap in r²SCAN is typically 20 to 30% too narrow, by our tests."], "values": {"formation_energy_eV_per_atom": -2.79, "energy_above_hull_meV_per_atom": 0, "cohesive_energy_eV_per_atom": 5.85, "band_gap_eV": 1.84, "gap_is_direct": true, "least_direct_gap_eV": 1.84, "density_g_per_cm3": 3.16, "volume_Å3_per_atom": 16.51, "magnetic_order": "none", "dimensions_of_bonding": 3, "is_polar": false, "nearest_neighbours_Å": {"P–O": 1.52, "Ce–O": 2.22}, "neighbours": {"Ce": "6 O at 2.22 to 2.26 Å [CeO₆ octahedron, angles 82 to 102°]", "P1 and P2": "4 O at 1.52 to 1.60 Å", "O1, O2, O3, O4, O6 and O7": "1 P at 1.52 Å and 1 Ce at 2.22 to 2.26 Å", "O5": "2 P at 1.60 Å (140° apart)"}, "lowest_mixture_of_other_formulas": [{"formula": "CeP4O12", "space_group": "C2/c", "share_of_atoms": 0.567, "formation_energy_eV_per_atom": -2.576, "structure_is_from": "the Materials Project"}, {"formula": "Ce2O(PO4)2", "space_group": "Cmce", "share_of_atoms": 0.433, "formation_energy_eV_per_atom": -3.044, "structure_is_by_analogy": true}], "energy_above_that_mixture_meV_per_atom": -11}, "structure": {"cell": {"a": 8.578, "b": 8.737, "c": 8.813}, "sites": [["Ce", "4a", 0.2398, 0.2444, 0.2273], ["P", "4a", 0.1494, 0.356, 0.8327], ["P", "4a", 0.1548, 0.8423, 0.1304], ["O", "4a", 0.0096, 0.7675, 0.1947], ["O", "4a", 0.027, 0.8478, 0.6626], ["O", "4a", 0.1567, 0.0133, 0.1594], ["O", "4a", 0.1807, 0.8045, 0.9642], ["O", "4a", 0.1961, 0.2228, 0.7175], ["O", "4a", 0.2089, 0.5067, 0.7699], ["O", "4a", 0.221, 0.3184, 0.9855]], "relaxed_in": "r²SCAN", "before_relaxation": {"source": "a guess, made by putting other elements into another crystal's structure, and relaxing or resizing it with learned potentials", "space_group": "P1", "cell": {"a": 8.793, "b": 8.811, "c": 8.82, "alpha": 89.7, "beta": 89.85, "gamma": 89.7}, "sites": [["Ce", "1a", 0, 0, 0], ["Ce", "1a", 0.0023, 0.4861, 0.5037], ["Ce", "1a", 0.5015, 0.99, 0.4873], ["Ce", "1a", 0.5051, 0.4969, 0.997], ["P", "1a", 0.1027, 0.8859, 0.3971], ["P", "1a", 0.1063, 0.3962, 0.1045], ["P", "1a", 0.3984, 0.8954, 0.8862], ["P", "1a", 0.402, 0.3882, 0.6014], ["P", "1a", 0.6, 0.0958, 0.0907], ["P", "1a", 0.6043, 0.5924, 0.3976], ["P", "1a", 0.8983, 0.0888, 0.6002], ["P", "1a", 0.9047, 0.6018, 0.9005], ["O", "1a", 0.0071, 0.5213, 0.0231], ["O", "1a", 0.0221, 0.9863, 0.5212], ["O", "1a", 0.0449, 0.9314, 0.242], ["O", "1a", 0.0619, 0.2422, 0.0454], ["O", "1a", 0.0658, 0.7229, 0.4363], ["O", "1a", 0.0702, 0.4137, 0.2711], ["O", "1a", 0.2338, 0.4179, 0.5809], ["O", "1a", 0.2396, 0.9432, 0.9317], ["O", "1a", 0.27, 0.4343, 0.0682], ["O", "1a", 0.27, 0.9206, 0.4151], ["O", "1a", 0.4275, 0.9149, 0.7185], ["O", "1a", 0.4364, 0.7371, 0.9411], ["O", "1a", 0.4486, 0.2331, 0.5461], ["O", "1a", 0.4527, 0.4173, 0.7622], ["O", "1a", 0.4811, 0.5119, 0.4988], ["O", "1a", 0.5128, 0.0098, 0.962], ["O", "1a", 0.5356, 0.0508, 0.2434], ["O", "1a", 0.5647, 0.5574, 0.2343], ["O", "1a", 0.5764, 0.263, 0.0569], ["O", "1a", 0.5856, 0.7598, 0.4325], ["O", "1a", 0.7425, 0.5533, 0.9305], ["O", "1a", 0.7427, 0.0349, 0.5531], ["O", "1a", 0.7599, 0.5339, 0.4409], ["O", "1a", 0.7652, 0.0494, 0.0747], ["O", "1a", 0.927, 0.0677, 0.7682], ["O", "1a", 0.9271, 0.2504, 0.55], ["O", "1a", 0.928, 0.7693, 0.9299], ["O", "1a", 0.9578, 0.5553, 0.7445]]}}, "notes_on_the_results": {"notes": ["DFT reaches this structure both by itself and after a learned potential has taken the relaxation's first steps. No distortion of lower symmetry was looked for, except any that an order of spins or orbitals brings, so the crystal may be unstable against one.", "The crystal's relaxation began in space group P1 with 40 atoms in the primitive cell, and ended within 0.03 Å of the higher symmetry of space group P2_12_12_1.", "Through its 6 O, Ce shares corners with 6 P. Through its 4 O, each P shares corners with 3 Ce and 1 P (P–O–P 140°).", "Another structure of this formula, one from the Materials Project in space group Pa-3, lies 8 meV per atom above the crystal.", "No moments survive from a start with parallel spins.", "The band gap is direct, at a point near k = (0, 0, 0.39). The conduction bands are as low at Γ, to within 0.01 eV. Here k is in the reciprocal axes of the conventional cell."]}, "run_times": {"relaxation_and_ground_state": ["The learned potential PET-MAD, first guess at the structure, which DFT may not use (40 atoms): 35 s on 4 vCPUs (AMD EPYC).", "r²SCAN single point, 2 runs (40 atoms, 16 k-points, spin-polarised): 34 to 39 s each on 16 vCPUs (Intel Xeon).", "r²SCAN relaxation, 3 runs (40 atoms): from 40 s (12 k-points, 9 steps) to 2.0 min (16 k-points, 14 steps) on 16 vCPUs (Intel Xeon), summing to 3.6 min.", "r²SCAN single point with band energies, 2 runs (40 atoms, 16 k-points): 68 s (bands at 41 k-points) and 2.4 min (bands at 95 k-points) on 16 vCPUs (Intel Xeon).", "Together these used 2.2 vCPU-hours."]}}